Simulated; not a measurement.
{"formula": "PbF2", "space_group": "Fm-3m", "property": "the optical frequencies, with the atoms that move in each", "method": {"name": "lattice dynamics at Γ, starting from the crystal as relaxed in r²SCAN", "program": "our DFT code", "run_in": "r²SCAN", "as_run": ["Our DFT code calculated the vibrations at Γ by perturbation theory in r²SCAN, for the relaxed crystal."], "in_general": "The harmonic frequencies at the zone centre of the primitive cell are calculated in the ground state's own method and magnetic order, for a metal or an insulator. They leave out the longitudinal shift, anharmonicity and the rest of the zone, so they can't show that a crystal is stable. Against 15 or more crystals' measurements, r²SCAN's and HSE06's highest frequency was typically 2 or 3% off, more if soft. Our DFT code gives the force constants, or VASP the forces on displaced atoms, from which our own scripts take them. The scripts impose the crystal's symmetry and the acoustic sum rule, and find the modes."}, "notes": ["Our DFT code calculated the vibrations at Γ by perturbation theory in r²SCAN, for the relaxed crystal."], "values": {"lowest_optical_vibration_at_Γ_in_cm⁻¹": 105, "highest_vibration_at_Γ_without_the_longitudinal_shift_in_cm⁻¹": 250}, "structure": {"cell": {"a": 5.921}, "sites": [["Pb", "4a", 0, 0, 0], ["F", "8c", 0.25, 0.25, 0.25]], "relaxed_in": "r²SCAN", "starting_structure": "a measured one from the Crystallography Open Database"}, "notes_on_the_results": {"notes": ["Optical vibrations at Γ in cm⁻¹, each with the element that has the largest share of its kinetic energy: 105 (×3, 85% F), 250 (×3, 100% F). In a polar crystal these are the transverse frequencies.", "Each element's frequency in cm⁻¹, if one of its atoms moved in every primitive cell, all in step, with the other atoms held, as a root mean square over sites and directions: Pb 41 and F 190. The root mean square of all the frequencies at Γ, with the three acoustic ones as zero, is 157 cm⁻¹."]}, "run_times": {"this_calculation": ["Our DFT code, r²SCAN DFPT Γ-point phonons with their ground state (3 atoms, 6×6×6 k-mesh): 12 s on 4 vCPUs (Intel Xeon)."]}}